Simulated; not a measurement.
{"formula": "RbAg4Cl7", "space_group": "Immm", "property": "plasma frequency and Fermi velocity", "method": {"name": "r²SCAN+rVV10", "program": "The DFT code and BoltzTraP2 26.3.1", "known_error": "In our tests on 28 metals, its plasma frequencies missed the measured ones by 13% in the median and were mostly too high, most of all in the magnets Fe and FeSn, at 1.7 and 2.6 times the measured."}, "notes": ["BoltzTraP2 interpolated the bands from 322 irreducible k-points. The sums over the Fermi surface are at 300 K, without spin–orbit coupling. The plasma frequency is Drude's, unscreened. All electrons are taken to have one mean free path λ, which isn't calculated. Correlations that make electrons heavier are left out."], "caution": "The crystal's structure or ground state is in some doubt; see the notes after the results.", "structure": {"cell": {"a": 5.238, "b": 5.258, "c": 20.662}, "sites": [["Rb", "2a", 0, 0, 0], ["Ag", "4i", 0, 0, 0.3809], ["Ag", "4j", 0.5, 0, 0.2491], ["Cl", "2c", 0.5, 0.5, 0], ["Cl", "4i", 0, 0, 0.2546], ["Cl", "4j", 0.5, 0, 0.1169], ["Cl", "4j", 0.5, 0, 0.3824]], "relaxed_in": "r²SCAN+rVV10", "starting_structure": "a calculated one from the Alexandria database"}, "values": {"plasma_frequency_eV": 2.65, "rms_fermi_velocity_1e5_m_per_s": 4.19, "resistivity_times_mean_free_path_1e-16_ohm_m2": 29.9, "lowest_plasma_frequency_eV": 0.22, "highest_plasma_frequency_eV": 3.27, "resistivity_times_mean_free_path_along_best_axis_1e-16_ohm_m2": 19.9, "resistivity_times_mean_free_path_along_worst_axis_1e-16_ohm_m2": null}, "ground_state": {"method": "r²SCAN+rVV10", "program": "dft", "energy_above_hull_meV_per_atom": 19, "magnetic_order": "none"}, "notes_on_the_results": {"notes": ["The plasma frequency is 3.27 eV along a, 3.21 along b and 0.22 along c, with a root mean square of 2.65. On their own k-mesh, these sums have 0.36 states per eV and atom at the Fermi level.", "The resistivity times λ is 19.9 × 10⁻¹⁶ Ω m² along a, 20.0 along b and 3800 along c, with a harmonic mean of 29.9. A product of over 999 isn't given as a value, since it is only rough, and the k-mesh's noise can make it far too low.", "The remaining notes are on the crystal's structure and ground state.", "The crystal's structure is within 0.1 Å of space group I4/mmm.", "The crystal's relaxation began in space group Imm2 with 12 atoms in the primitive cell, and ended within 0.03 Å of the higher symmetry of space group Immm.", "By the formula's charges, there are holes on its Ag or its anions, which r²SCAN+rVV10 may spread too far. So the real crystal may have moments or a gap, as most other salts with such holes do in our calculations."]}, "run_times": {"this_property": ["r²SCAN+rVV10 single point with band energies, 5 runs (12 atoms, 160 k-points): from 14 s (bands at 147 k-points) to 79 s (bands at 320 k-points) on 16 vCPUs, summing to 3.0 min.", "BoltzTraP2, band interpolation and Boltzmann transport, 3 runs (12 atoms, 7 bands): from 3 s (322 irreducible k-points) to 4 s (147 irreducible k-points) on 4 vCPUs (AMD EPYC), summing to 11 s.", "Together these used 49 vCPU-minutes."]}}